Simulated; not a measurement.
{"material": "amorphous SiO₂/largely crystalline HfO₂ with an oxide layer of 50% Ca and 50% V", "family": "dipole layers between amorphous silica and largely crystalline hafnia", "design": {"dopant": "V", "codopant": "Ca", "share": 50}, "added_cations_1e14_per_cm2": {"Ca": 3.63, "V": 3.63}, "method": "Learned potentials made this structure. NEP89 quenched the two films, and PET-MAD relaxed them, and then, with every mass set to 25 u, melted the middle of the stack at 5000 K, held it at 3200 K for 4.5 ps, cooled it to 1400 K in 9 ps and then to 100 K, and relaxed it. r²SCAN at 500 eV (PAW, Γ point, dipole correction) then relaxed it for up to 12 steps, towards 0.12 eV/Å. Atoms tagged 0 stayed where the potentials put them, and those tagged 2 moved as one body. The undoped stacks' and crystalline oxides' values were calculated beforehand in the DFT code, with the same PAW files. A threshold shift is the vacuum step of a blank, which is the same stack with a layer of HfO₂, less this stack's.", "check_against_measurements": "This method missed its check: for six elements, differences between mean shifts were 0.32 V off, where 0.25 was allowed and predicting no change gives 0.44. That supports a large change's direction, and not its size. The other quantities are unchecked. No measured shift was compared for Ca. No measured shift was compared for V.", "limits": "There is no silicon channel, gate metal or fixed charge, and the layer was put at the interface by hand. The potentials have no explicit long-range electrostatics. PET-MAD's energies favour large dipoles more than r²SCAN's do, so it probably exaggerates differences between layers. The slab's free faces can set its gap. The melt's height is fixed by an assumed volume for each oxide, which the added thickness mostly repeats.", "note": "This is one small glass. Its step scatters from glass to glass by 0.6 to 1.2 V, depending on the layer, so only the mean of many is a prediction. A state's shares are as the DFT code divides it among the atoms, and another division would give other shares.", "zero_of_the_shifts": "The blank only adds HfO₂ to HfO₂, which should shift nothing, yet its vacuum step lies 0.26 ± 0.05 V from that of the stack with no layer, for an unknown cause. So the zero of these shifts is unsure by about that much, and those from the blank were mostly more negative than the measured ones.", "threshold_shift_of_all_cells_V": {"mean": -0.454, "standard_error": 0.074, "cells": 126, "mean_from_the_stack_with_no_layer": -0.197}, "r2SCAN": {"vacuum_step_hafnia_less_silica_eV": -0.623, "slab_gap_eV": 2.764, "highest_filled_state_shares": {"O": 0.94, "Si": 0.03, "Hf": 0.02, "V": 0.01, "Ca": 0.01}, "lowest_empty_state_shares": {"O": 0.24, "Si": 0.01, "Hf": 0.0, "V": 0.74, "Ca": 0.01}, "threshold_shift_V": -1.273, "largest_force_left_eV_per_angstrom": 0.084, "dopants": {"Ca": {"effective_coordination_number": 5.31, "oxygen_bond_angstrom": 2.376, "share_of_its_oxygens_on_Si": 0.57, "share_of_its_oxygens_on_Hf": 0.38}, "V": {"effective_coordination_number": 3.65, "oxygen_bond_angstrom": 1.713, "share_of_its_oxygens_on_Si": 0.25, "share_of_its_oxygens_on_Hf": 0.38}}, "Si_O_Si_bridges": 42, "oxygens_on_one_Si": 12, "O_O_bonds": 0}, "structure_from_the_learned_potentials": {"cell_angstrom": [10.5, 10.5, 29.0], "elements": "O O O O Si Si O Si Si Si Si O O Si O O O O Si O O O Si O O O Si Si O Si Si Si Si O O O O Si O O O Si O Si O O O O Si O O O O O O Si Si O Si O O O O O Si O O O O Si O O Hf O O O O O O O O O O O O O O Hf O Hf O Hf O O Hf O O O O O Hf Hf O Hf O O O O O Hf O Hf Hf Hf O Hf O Hf O Hf O O O O O O Hf Hf Hf O Hf O O O Hf Hf Hf O O O O Hf Hf O O V O O O V Ca Ca V O O O Ca O V O Ca O O O O O", "tags": "1110011010111111010010010010010001010111011110111000001101001110101001011121111211222112221122121211212122222221122212121212111222121121211211121111111111111111111111", "positions_angstrom": [[4.269, 3.551, 12.213], [6.225, 9.886, 14.314], [2.391, 7.096, 13.888], [1.158, 9.436, 7.146], [10.282, 9.322, 7.952], [7.087, 7.005, 11.712], [5.059, 5.538, 13.977], [3.871, 9.848, 6.46], [4.839, 6.005, 15.572], [7.702, 5.45, 6.411], [3.923, 0.193, 9.306], [3.222, 5.864, 11.621], [10.318, 4.359, 9.245], [7.439, 8.859, 13.967], [7.012, 8.172, 10.578], [2.474, 1.868, 13.167], [6.388, 6.367, 6.212], [2.39, 9.712, 12.445], [8.786, 3.986, 8.804], [4.925, 8.612, 6.29], [1.971, 3.555, 10.884], [4.45, 1.598, 8.781], [5.206, 7.167, 6.973], [0.286, 1.156, 11.202], [5.641, 7.363, 8.538], [8.546, 9.056, 5.372], [2.109, 5.949, 12.8], [4.771, 2.083, 7.268], [7.656, 3.997, 5.677], [1.346, 3.782, 9.382], [1.164, 9.407, 5.534], [3.706, 4.853, 7.868], [9.131, 0.048, 5.775], [4.569, 5.083, 9.293], [3.899, 6.18, 6.932], [7.973, 3.764, 10.202], [9.299, 10.493, 7.404], [2.644, 3.24, 12.354], [5.219, 3.176, 14.738], [4.394, 7.663, 10.628], [9.624, 7.906, 7.491], [1.076, 0.879, 9.889], [0.682, 6.218, 12.036], [8.098, 3.461, 11.795], [2.62, 0.402, 10.186], [0.422, 7.996, 5.126], [1.244, 2.195, 8.858], [6.648, 7.653, 13.147], [4.494, 5.995, 10.653], [3.931, 3.467, 7.036], [6.352, 2.299, 7.136], [4.395, 0.877, 6.225], [0.125, 0.099, 5.068], [2.744, 9.601, 5.275], [6.867, 3.926, 12.808], [5.3, 4.003, 13.385], [9.46, 7.758, 5.856], [8.174, 9.731, 12.771], [7.792, 2.586, 6.482], [8.871, 6.288, 5.635], [0.405, 10.335, 13.922], [5.253, 9.928, 9.844], [8.628, 6.58, 11.798], [8.246, 1.367, 5.493], [5.602, 8.366, 9.805], [8.867, 2.793, 7.693], [2.083, 4.416, 13.384], [2.251, 5.004, 8.567], [7.91, 5.144, 8.017], [9.756, 5.78, 12.685], [3.472, 9.816, 8.048], [0.253, 9.871, 9.424], [2.199, 5.73, 18.112], [8.523, 5.628, 16.506], [1.414, 9.303, 23.929], [6.076, 4.343, 19.085], [8.412, 8.408, 15.116], [5.721, 0.905, 12.27], [5.312, 9.617, 19.37], [6.656, 5.805, 23.932], [3.024, 9.226, 20.341], [3.04, 3.919, 18.142], [1.728, 7.553, 22.112], [9.472, 9.308, 23.879], [9.468, 5.812, 23.886], [7.353, 1.584, 14.458], [0.312, 2.407, 19.766], [5.509, 0.555, 23.5], [4.259, 4.062, 21.919], [8.101, 5.809, 22.41], [10.425, 0.731, 17.734], [4.268, 7.761, 19.686], [4.258, 0.556, 21.914], [6.984, 4.057, 22.116], [7.124, 9.158, 18.631], [6.983, 0.557, 22.116], [3.379, 5.812, 20.032], [4.214, 5.815, 23.877], [8.419, 5.857, 20.172], [3.146, 7.527, 18.0], [5.512, 4.057, 23.504], [3.805, 0.52, 19.704], [6.982, 7.557, 22.118], [4.231, 3.808, 19.741], [1.732, 0.555, 22.112], [9.511, 0.557, 21.926], [9.47, 2.307, 23.881], [6.657, 9.307, 23.932], [1.729, 4.059, 22.106], [2.846, 9.305, 22.396], [4.215, 9.308, 23.869], [9.822, 0.655, 19.73], [9.641, 7.102, 16.025], [0.266, 0.555, 23.507], [9.51, 4.059, 21.927], [5.508, 7.556, 23.504], [7.987, 0.545, 18.819], [0.267, 4.056, 23.508], [3.35, 5.566, 16.13], [0.264, 7.554, 23.51], [0.238, 9.334, 19.748], [1.413, 5.802, 23.93], [8.234, 9.007, 20.322], [1.413, 2.309, 23.923], [0.492, 5.776, 19.322], [3.013, 2.29, 20.362], [7.348, 5.746, 18.204], [2.849, 5.807, 22.399], [8.099, 9.307, 22.408], [4.216, 2.308, 23.868], [9.785, 4.057, 19.851], [6.657, 2.306, 23.928], [6.759, 9.932, 16.814], [1.686, 1.289, 15.761], [8.101, 2.306, 22.406], [9.786, 7.636, 19.838], [2.848, 2.308, 22.394], [8.339, 2.448, 20.382], [8.518, 3.92, 18.297], [9.511, 7.554, 21.926], [8.695, 7.681, 18.058], [2.584, 7.788, 15.844], [7.111, 2.436, 18.76], [4.258, 7.555, 21.916], [6.929, 2.115, 16.804], [7.182, 0.821, 12.913], [6.026, 5.47, 16.53], [1.012, 6.477, 16.611], [2.636, 0.343, 18.106], [1.311, 0.185, 16.979], [10.312, 9.651, 11.885], [4.322, 8.628, 13.321], [6.244, 0.727, 15.847], [8.224, 1.861, 11.943], [4.644, 7.621, 15.477], [0.963, 9.004, 16.486], [3.322, 2.912, 15.932], [6.0, 5.861, 11.311], [2.001, 0.146, 13.767], [6.106, 7.274, 18.875], [7.444, 3.818, 15.416], [9.788, 6.211, 14.214], [2.962, 9.594, 14.899], [9.387, 4.208, 12.458], [5.237, 1.955, 19.288], [4.668, 0.924, 16.113]]}, "structure_after_r2SCAN": {"cell_angstrom": [10.5, 10.5, 29.0], "elements": "O O O O Si Si O Si Si Si Si O O Si O O O O Si O O O Si O O O Si Si O Si Si Si Si O O O O Si O O O Si O Si O O O O Si O O O O O O Si Si O Si O O O O O Si O O O O Si O O Hf O O O O O O O O O O O O O O Hf O Hf O Hf O O Hf O O O O O Hf Hf O Hf O O O O O Hf O Hf Hf Hf O Hf O Hf O Hf O O O O O O Hf Hf Hf O Hf O O O Hf Hf Hf O O O O Hf Hf O O V O O O V Ca Ca V O O O Ca O V O Ca O O O O O", "tags": "1110011010111111010010010010010001010111011110111000001101001110101001011121111211222112221122121211212122222221122212121212111222121121211211121111111111111111111111", "positions_angstrom": [[4.231, 3.259, 12.104], [6.136, 9.508, 14.273], [2.282, 6.784, 13.846], [1.158, 9.436, 7.146], [10.282, 9.322, 7.952], [7.092, 6.791, 11.671], [4.956, 5.234, 13.887], [3.871, 9.848, 6.46], [4.724, 5.632, 15.498], [7.702, 5.45, 6.411], [3.925, 0.184, 9.312], [3.215, 5.683, 11.596], [10.318, 4.346, 9.243], [7.412, 8.543, 13.98], [6.971, 8.047, 10.63], [2.441, 1.597, 13.123], [6.388, 6.367, 6.212], [2.232, 9.455, 12.355], [8.786, 3.986, 8.804], [4.925, 8.612, 6.29], [1.968, 3.415, 10.826], [4.45, 1.598, 8.781], [5.206, 7.167, 6.973], [0.246, 1.191, 11.138], [5.641, 7.363, 8.538], [8.546, 9.056, 5.372], [2.06, 5.651, 12.741], [4.771, 2.083, 7.268], [7.656, 3.997, 5.677], [1.342, 3.744, 9.346], [1.164, 9.407, 5.534], [3.706, 4.853, 7.868], [9.131, 0.048, 5.775], [4.59, 5.023, 9.254], [3.899, 6.18, 6.932], [7.956, 3.626, 10.155], [9.299, 10.493, 7.404], [2.614, 2.962, 12.281], [5.145, 2.865, 14.63], [4.381, 7.543, 10.656], [9.624, 7.906, 7.491], [1.069, 0.887, 9.85], [0.642, 5.855, 11.958], [8.031, 3.188, 11.722], [2.613, 0.415, 10.185], [0.422, 7.996, 5.126], [1.23, 2.169, 8.774], [6.695, 7.304, 13.161], [4.484, 5.874, 10.644], [3.931, 3.467, 7.036], [6.352, 2.299, 7.136], [4.395, 0.877, 6.225], [0.125, 0.099, 5.068], [2.744, 9.601, 5.275], [6.797, 3.648, 12.721], [5.238, 3.714, 13.296], [9.46, 7.758, 5.856], [8.142, 9.443, 12.794], [7.792, 2.586, 6.482], [8.871, 6.288, 5.635], [0.305, 10.188, 13.846], [5.218, 9.856, 9.855], [8.616, 6.3, 11.654], [8.246, 1.367, 5.493], [5.573, 8.296, 9.848], [8.867, 2.793, 7.693], [2.082, 4.126, 13.333], [2.251, 5.004, 8.567], [7.91, 5.144, 8.017], [9.694, 5.486, 12.593], [3.472, 9.816, 8.048], [0.259, 9.864, 9.414], [2.061, 5.258, 18.036], [8.43, 5.168, 16.414], [1.262, 8.756, 23.839], [5.918, 3.821, 18.968], [8.337, 8.126, 15.181], [5.582, 0.498, 12.28], [5.194, 9.082, 19.369], [6.504, 5.257, 23.842], [2.878, 8.691, 20.253], [2.9, 3.444, 18.018], [1.576, 7.005, 22.022], [9.319, 8.76, 23.79], [9.316, 5.265, 23.797], [7.246, 1.212, 14.376], [0.16, 1.887, 19.719], [5.356, 0.008, 23.411], [4.106, 3.515, 21.829], [7.948, 5.261, 22.32], [10.321, 0.286, 17.671], [4.146, 7.238, 19.627], [4.106, 0.008, 21.824], [6.832, 3.51, 22.026], [6.97, 8.654, 18.537], [6.831, 0.009, 22.026], [3.221, 5.282, 19.943], [4.062, 5.268, 23.787], [8.263, 5.328, 20.085], [3.024, 7.043, 17.94], [5.36, 3.509, 23.414], [3.68, -0.015, 19.632], [6.83, 7.009, 22.029], [4.07, 3.274, 19.628], [1.579, 0.008, 22.022], [9.358, 0.009, 21.836], [9.318, 1.759, 23.791], [6.505, 8.759, 23.842], [1.577, 3.512, 22.017], [2.694, 8.757, 22.306], [4.063, 8.76, 23.779], [9.668, 0.138, 19.652], [9.512, 6.688, 15.99], [0.114, 0.007, 23.417], [9.358, 3.512, 21.837], [5.356, 7.008, 23.415], [7.864, 0.023, 18.688], [0.114, 3.508, 23.418], [3.236, 5.166, 16.035], [0.112, 7.006, 23.42], [0.073, 8.81, 19.662], [1.26, 5.254, 23.84], [8.065, 8.483, 20.238], [1.261, 1.761, 23.833], [0.333, 5.262, 19.234], [2.87, 1.754, 20.262], [7.208, 5.239, 18.118], [2.697, 5.259, 22.309], [7.946, 8.759, 22.318], [4.064, 1.76, 23.778], [9.631, 3.532, 19.762], [6.505, 1.759, 23.838], [6.396, 9.517, 16.799], [1.591, 0.948, 15.728], [7.948, 1.759, 22.317], [9.627, 7.116, 19.76], [2.695, 1.76, 22.304], [8.182, 1.906, 20.288], [8.37, 3.404, 18.199], [9.359, 7.006, 21.836], [8.546, 7.195, 17.977], [2.459, 7.401, 15.814], [6.963, 1.918, 18.667], [4.106, 7.008, 21.826], [6.768, 1.682, 16.706], [7.083, 0.497, 12.836], [5.911, 5.063, 16.432], [0.888, 6.08, 16.552], [2.541, -0.191, 18.003], [1.205, -0.218, 16.89], [10.222, 9.666, 11.792], [4.22, 8.286, 13.303], [6.056, 0.318, 15.765], [8.06, 1.572, 11.802], [4.518, 7.251, 15.442], [0.838, 8.617, 16.362], [3.188, 2.6, 15.747], [5.983, 5.682, 11.259], [1.927, -0.135, 13.718], [5.969, 6.761, 18.786], [7.362, 3.387, 15.347], [9.677, 5.96, 14.109], [2.831, 9.247, 14.82], [9.316, 3.906, 12.423], [5.091, 1.429, 19.185], [4.48, 0.604, 15.913]]}, "run_times": ["melt and quench of 2 cells with the learned potential PET-MAD, 64 runs (166 atoms): 2,355 to 5,177 s each on 4 vCPUs (AMD EPYC, Intel Xeon).", "r²SCAN relaxation, 128 runs (166 atoms): 123 to 894 s each on 16 vCPUs (AMD EPYC, Intel Xeon).", "HSE06 single point, 4 runs (166 atoms): 862 to 1,132 s each on 16 vCPUs (Intel Xeon)."]}